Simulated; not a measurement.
{"formula": "CoAm2O4", "space_group": "P-1", "property": "electric field gradients and quadrupole couplings", "method": {"name": "r²SCAN+U (U = 2.3 eV on Co)", "program": "dft", "known_error": "In our tests on 74 crystals, none a known magnet or with a U, 83 quadrupole couplings lay typically 10% from the measured ones, but small ones can be far off, and in four salts with nearly degenerate d orbitals Fe's Mössbauer splittings were mostly 1.6 to 3 times too large."}, "notes": ["The gradients are for atoms at rest. Vzz is the tensor's principal value of largest size. A coupling is the size of eQVzz/h, for the isotope's tabulated quadrupole moment Q (Stone, IAEA, INDC(NDS)-0833, 2021). A site's number counts its element's sites in the structure's order.", "Spin–orbit coupling is left out, which can move the gradients at and beside Am. In our tests it moved some heavy elements' by next to nothing, and Bi's in Bi₂Se₃ by over half.", "The gradients are those of the magnetic state, whose order, uneven filling of the orbitals or slight distortion can give a site a gradient or an asymmetry that the structure's symmetry forbids. Where it makes a site's atoms differ, the largest is given. An NQR line leaves out the hyperfine field of that order, which would split it.", "The remaining notes are on the crystal's structure and ground state.", "The crystal's structure is within 0.1 Å of space group C2/m.", "Nearly all the compounds of Am from which the hull is built are copies of like elements' compounds, so a missing competing phase is likelier than usual.", "A partly filled 5f shell has several states in r²SCAN, and a calculation can end in one that is up to 0.1 eV per atom above the lowest, with another gap and another ranking of the magnetic orders. In our tests against measurement, r²SCAN bound trivalent americium too weakly, by about 0.8 eV for each Am atom, and tetravalent by 0.4. So it can make americium divalent where it really isn't.", "The ground state's moments on americium are the spins alone, without the orbital moments that spin–orbit coupling brings. In trivalent americium, the usual kind, the orbital moment cancels the spin, so americium may really have no moment.", "r²SCAN puts the filled 5f levels of americium too high and the empty ones too low, which can close a gap, and then makes its magnetic order unreliable.", "r²SCAN+U can choose the wrong magnetic order, or give one to a crystal that really has none.", "With a U, an order of the d orbitals can distort a crystal far more than it really does."], "caution": "Some of these results are doubtful; see the notes after them.", "structure": {"cell": {"a": 3.865, "b": 6.822, "c": 7.583, "alpha": 106.12, "beta": 90.31, "gamma": 106.42}, "sites": [["Co", "1a", 0, 0, 0], ["Co", "1b", 0, 0, 0.5], ["Am", "2i", 0.3528, 0.7038, 0.1739], ["Am", "2i", 0.3626, 0.7297, 0.6794], ["O", "1d", 0.5, 0, 0], ["O", "1f", 0.5, 0, 0.5], ["O", "2i", 0.033, 0.0634, 0.266], ["O", "2i", 0.1711, 0.3618, 0.6324], ["O", "2i", 0.1768, 0.3482, 0.0402]], "relaxed_in": "r²SCAN+U (U = 2.3 eV on Co)", "starting_structure": "a guess, made by putting other elements into another crystal's structure, with its cell estimated from like compounds, by learned potentials and a fit to DFT's volumes"}, "values": {"sites": {"Co1": {"Vzz_1e21_V_per_m2": -10.4, "asymmetry": 0.74, "Vzz_axis": "at 70° to its shortest bond (to O)", "isotope": "59Co", "quadrupole_coupling_size_MHz": 106, "highest_NQR_line_MHz": 21.3}, "Co2": {"Vzz_1e21_V_per_m2": -10.7, "asymmetry": 0.43, "Vzz_axis": "at 74° to its shortest bond (to O)", "isotope": "59Co", "quadrupole_coupling_size_MHz": 109, "highest_NQR_line_MHz": 22.9}, "Am1": {"Vzz_1e21_V_per_m2": null}, "Am2": {"Vzz_1e21_V_per_m2": null}, "O1": {"Vzz_1e21_V_per_m2": 3.46, "asymmetry": 0.77, "isotope": "17O", "quadrupole_coupling_size_MHz": 2.14, "highest_NQR_line_MHz": 0.588}, "O2": {"Vzz_1e21_V_per_m2": 3.13, "asymmetry": 0.65, "isotope": "17O", "quadrupole_coupling_size_MHz": 1.94, "highest_NQR_line_MHz": 0.543}, "O3": {"Vzz_1e21_V_per_m2": 3.52, "asymmetry": 0.3, "isotope": "17O", "quadrupole_coupling_size_MHz": 2.18, "highest_NQR_line_MHz": 0.643}, "O4": {"Vzz_1e21_V_per_m2": -1.91, "asymmetry": 0.32, "isotope": "17O", "quadrupole_coupling_size_MHz": 1.18, "highest_NQR_line_MHz": 0.348}, "O5": {"Vzz_1e21_V_per_m2": -1.74, "asymmetry": 0.26, "isotope": "17O", "quadrupole_coupling_size_MHz": 1.07, "highest_NQR_line_MHz": 0.318}}}, "ground_state": {"method": "r²SCAN+U", "program": "dft", "energy_above_hull_meV_per_atom": 188, "magnetic_order": "ferrimagnetic"}, "notes_on_the_results": {"notes": ["In 10²¹ V/m², Vzz comes out as −13.0 (asymmetry 0.92) at Am1 and −45.6 (asymmetry 0.73) at Am2. That isn't given as a value, since the f shell may be partly filled, and this calculation can't be relied on for which of its orbitals are filled.", "By Löwdin's projections, Co1's d orbitals hold 7.24 electrons, and dxy + dx²−y² − (dxz + dyz)/2 − dz² is −0.56, with z along the axis of Vzz; Co2's d orbitals hold 7.25 electrons, and dxy + dx²−y² − (dxz + dyz)/2 − dz² is −0.63, with z along the axis of Vzz. These counts move charge from anions to cations, so they compare only between sites with like neighbours, and to about 0.03 electron. A positive imbalance makes Vzz more positive, but uneven p orbitals, which aren't counted, often outweigh it.", "At O1, O2, O3, O4 and O5, a coarser mesh of k-points may change the gradient by up to a quarter, or by 0.04 × 10²¹ V/m² where it is small.", "Where the asymmetry is near 1, Vzz's sign and axis say little.", "The remaining notes are on the crystal's structure and ground state.", "The crystal's relaxation began in space group C2/m with 14 atoms in the primitive cell, and didn't keep that symmetry.", "One compound that might be among its lowest competing phases, Co₃Am₄O₁₀ (structure by analogy, space group P2_1/c, with 68 atoms in its primitive cell), went uncalculated, so the energy above the hull may be too low.", "Another structure of this formula, one built by analogy in space group P2_1/c, lies 39 meV per atom below the crystal.", "The lowest calculated mixture of competing phases rests on the fitted energy of Co, with which that metal's compounds are usually off by 0.1 eV for each of its atoms, and seldom by over 0.3. Alloys and other metal-rich compounds of Co are left out in r²SCAN+U, and one of them might lower the mixture.", "The electrons with a U may settle in several states, and this is the lowest that a search found in this cell.", "The crystal comes out as a metal with its U, which suits insulators: a U favours moments, and an order of charges or orbitals that would open a gap can be missed.", "Spin–orbit coupling takes the ground state's density of states at the Fermi level from 0.40 to 0.63 per eV per atom. So large a change may come from a sharp peak, and is then unreliable."]}, "run_times": {"this_property": ["r²SCAN+U single point with electric field gradients, 2 runs (14 atoms, spin-polarised): 1.9 min (546 k-points) and 9.4 min (1,152 k-points) on 16 vCPUs.", "r²SCAN+U single point (14 atoms, 546 k-points, spin-polarised): 5.0 min on 16 vCPUs (Intel Xeon).", "Together these used 4.3 vCPU-hours."]}}